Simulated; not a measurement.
{"formula": "BaCoN3", "space_group": "Cmcm", "property": "Bader charges", "method": {"name": "r²SCAN, with Bader's analysis of the density", "program": "our DFT code", "known_error": "In our tests on over 100 crystals, our DFT code's and VASP's mean charges of an element differed by 0.01 e in the median, and by about 0.3 e at most, in perchlorates, where our DFT code's match a calculation with all the electrons."}, "notes": ["Sites are numbered by element in the order of the structure's list, and are given only where an element's atoms differ by 0.05 e or more.", "A Bader charge is not an oxidation state: in a salt it's usually smaller, and in an alloy it also counts how the atoms share the space.", "Our own script averages the atoms' charges, and gives any maximum of the density on a bond between two like atoms of a non-metal or metalloid to those atoms.", "Electrons between the atoms, as in an electride, count as an atom's unless the density has a maximum there.", "The remaining notes are on the crystal's structure and ground state.", "r²SCAN can give a metal moments that are too large, or that the real one lacks, and can choose the wrong order."], "caution": "The crystal's structure or ground state is in some doubt; see the notes after the results.", "values": {"mean_charges_e": {"Ba": 1.48, "Co": 0.98, "N": -0.82}, "charges_of_unlike_sites_e": {"N1": -1.36, "N2": -0.55}, "mean_basin_volumes_Å3": {"Ba": 24.2, "Co": 10.6, "N": 13.3}}, "structure": {"cell": {"a": 4.074, "b": 12.722, "c": 5.754}, "sites": [["Ba", "4c", 0, 0.3825, 0.25], ["Co", "4c", 0, 0.0861, 0.25], ["N", "4a", 0, 0, 0], ["N", "8g", 0.1478, 0.6812, 0.25]], "relaxed_in": "r²SCAN", "starting_structure": "a calculated one from the Alexandria database"}, "ground_state": {"method": "r²SCAN", "program": "our DFT code", "energy_above_hull_meV_per_atom": 19, "magnetic_order": "antiferromagnetic", "kind_of_order_is_decided_in_this_method": false}, "notes_on_the_results": {"notes": ["The remaining notes are on the crystal's structure and ground state.", "The crystal lies 19 meV per atom above another structure of this formula, one from Alexandria in space group C2/m.", "The magnetic order is undecided, since the lowest states are too close to rank with confidence.", "The ground state's bands, in r²SCAN, touch or overlap only slightly, and that functional can close a real gap."]}, "run_times": {"this_property": ["Our DFT code, r²SCAN single point with Bader charges (20 atoms, 288 k-points, spin-polarised): 41 s on 16 vCPUs (Intel Xeon)."]}}